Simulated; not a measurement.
{"formula": "Mn4OF8", "space_group": "Cc", "property": "refractive index and optical absorption", "method": {"name": "r²SCAN+U by independent particles, moved to HSE06's gap, without excitons, local fields, phonons or spin–orbit coupling", "program": "dft", "known_error": "We have no test on magnets, and in our tests on 54 other crystals with direct gaps over 1.2 eV, it missed the refractive index measured below the gap by 3% on average."}, "notes": ["In a magnet one shift for all transitions is crude, and those within an ion's own shell, which colour many such crystals, are missing.", "The onsets share the error of HSE06's gap. In our tests on 44 magnetic insulators of 3d metals, HSE06 missed the measured gap, mostly an edge of absorption, by 0.7 eV on average, and was usually too wide.", "The remaining notes are on the crystal's structure and ground state.", "In our tests on five chlorides and bromides, the gap in r²SCAN with a U was up to 1.5 eV too narrow. We have tested no fluoride, whose gap may be several eV too narrow.", "r²SCAN+U can choose the wrong magnetic order, or give one to a crystal that really has none."], "caution": "The crystal's structure or ground state is in some doubt; see the notes after the results.", "structure": {"cell": {"a": 9.86, "b": 5.072, "c": 14.268, "beta": 94.32}, "sites": [["Mn", "4a", 0, 0.0162, 0], ["Mn", "4a", 0.0099, 0.0137, 0.3009], ["Mn", "4a", 0.1867, 0.421, 0.4186], ["Mn", "4a", 0.1858, 0.4699, 0.6548], ["O", "4a", 0.0002, 0.2313, 0.4055], ["F", "4a", 0.0325, 0.2244, 0.7041], ["F", "4a", 0.0362, 0.3132, 0.0762], ["F", "4a", 0.1604, 0.1597, 0.5504], ["F", "4a", 0.1402, 0.1927, 0.8832], ["F", "4a", 0.161, 0.2815, 0.2694], ["F", "4a", 0.3098, 0.4231, 0.0421], ["F", "4a", 0.3539, 0.3422, 0.7358], ["F", "4a", 0.3824, 0.287, 0.4053]], "relaxed_in": "r²SCAN+U (U = 1.7 eV on Mn)", "starting_structure": "a calculated one from the Materials Project"}, "values": {"refractive_index_at_long_wavelengths": 1.66, "electronic_permittivity": 2.76, "refractive_index_at_589_nm": 1.76, "refractive_index_at_589_nm_by_polarisation": {"at 27° from a": 1.61, "along b": 1.76, "at 31° from c": 1.89}, "birefringence_at_long_wavelengths": 0.182, "birefringence_at_589_nm": 0.278, "abbe_number": 5.4, "onset_of_direct_absorption_at_1_per_μm_eV": 2.83, "onset_above_band_gap_eV": 0.0, "onset_of_direct_absorption_at_10_per_μm_eV": 2.84, "direct_absorption_at_589_nm_per_μm": 0, "efficiency_of_an_ideal_solar_cell_0.5_μm_thick_by_direct_absorption_percent": 6.7}, "ground_state": {"method": "r²SCAN+U", "program": "dft", "energy_above_hull_meV_per_atom": 82, "magnetic_order": "antiferromagnetic"}, "notes_on_the_results": {"notes": ["Every transition is moved up by 1.29 eV, which makes the least direct gap 2.83 eV, as in HSE06. That is also its band gap.", "The transition across r²SCAN+U's least direct gap is weak: its Kane energy 2|p|²/m is 0.12 eV, as a mean over polarisations. That is summed over the 2 transitions within about 0.03 eV of the lowest. No transition at that point up to 3.0 eV higher has a mean Kane energy of 1 eV. But absorption is strong just above that gap, so the transition across the least direct gap doesn't describe the edge.", "The polarisations' onsets lie close together: their spread, from where one reaches 1 per μm to where all do, is 0.01 eV.", "Up to 10 eV, the mean ε₂, smoothed by 0.1 eV, has 5 peaks, of which the lowest in energy and the most prominent are 2.1 at 3.3 eV, 0.88 at 4.1 eV, 1.4 at 6.4 eV and 1.9 at 8.9 eV.", "Sunlight (AM1.5G) offers 2.9 mA/cm² above the band gap of 2.83 eV, of which a film 500 nm thick on a mirror, with no reflection at its front, absorbs 2.9. With only the radiative loss of a perfect absorber with that gap, a film's efficiency would be 6.7%.", "The remaining notes are on the crystal's structure and ground state.", "The crystal's relaxation moved far from the starting structure."]}, "run_times": {"this_property": ["HSE06 single point with band energies (52 atoms, 12 k-points, bands at 6 k-points, spin-polarised): 93 s on 32 vCPUs (AMD EPYC).", "r²SCAN+U single point with independent-particle optics (52 atoms, 60 k-points, 30-point k-mesh for the optics, 477 bands, k·p interpolation between the k-points, spin-polarised): 4.1 min on 16 vCPUs (AMD EPYC).", "r²SCAN+U single point with independent-particle optics (52 atoms, 60 k-points, 1 k-point for the optics, 153 empty bands, spin-polarised): 3.5 min on 16 vCPUs (AMD EPYC).", "Together these used 2.8 vCPU-hours."]}}